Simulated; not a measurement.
{"formula": "MnFeAl2", "space_group": "Pmm2", "property": "magnetic ground state among collinear orders", "method": {"name": "r²SCAN", "program": "dft", "known_error": "On metals of V to Ni other than oxides and halides in our tests, it told rightly whether a magnet has a net moment or is an antiferromagnet in 82 of 96, made strong magnets' net moments 14% too large on average, and gave moments to 13 of 22 that have no magnetic order. Its competing phases and elements may have used any of our builds. Put on one zero, their energies agreed within 0.13 meV per atom in nine of ten, but about one magnetic run in fifty ended in another state."}, "notes": ["The moments are spins alone, and a site's is that within a sphere whose radius is about 0.4 of its atom's shortest bond.", "A label such as Al1 counts that element's sites, in the structure's order.", "r²SCAN puts the magnetic metals Cr, Fe and Co too low in energy beside many of their compounds, so one that has been made can seem unstable, most of all where that element is among its competing phases.", "Plain r²SCAN's moments in the antiferromagnetic metals that we tested were about right where the measured ones are large, but 1 to 2 μB too high where those are about 2 μB or less. Plain r²SCAN also gives moments, small or large, to many metals that have no magnetic order."], "caution": "Some of these results are doubtful; see the notes after them.", "structure": {"cell": {"a": 2.724, "b": 4.297, "c": 4.558}, "sites": [["Mn", "1a", 0, 0, 0], ["Fe", "1b", 0, 0.5, 0.3388], ["Al", "1c", 0.5, 0, 0.4896], ["Al", "1d", 0.5, 0.5, 0.8537]], "relaxed_in": "r²SCAN", "starting_structure": "a calculated one from the Alexandria database"}, "values": {"magnetic_order": "antiferromagnetic", "kind_of_order_is_decided_in_this_method": true, "net_moment_μB_per_formula_unit": 0.0, "site_moments_μB": {"Mn": [3.11, -3.11], "Fe": [2.51, -2.51], "Al1": [0.03, -0.03], "Al2": [0.05, -0.05]}, "list_of_orders": [{"order": "the ground state's order (spins opposed in none of the Fe–Mn pairs at 2.64 Å, none of the Mn–Mn pairs at 2.71 Å, all of the Fe–Mn pairs at 3.73 Å, none at 3.78 Å and all of the Mn–Mn pairs at 4.57 Å)", "energy_meV_per_magnetic_atom": -46}, {"order": "parallel spins", "energy_meV_per_magnetic_atom": 0}, {"order": "spins opposed in half of the Fe–Mn pairs at 2.64 Å, none of the Mn–Mn pairs at 2.71 Å, half of the Fe–Mn pairs at 3.73 Å, half at 3.78 Å and all of the Mn–Mn pairs at 4.57 Å", "energy_meV_per_magnetic_atom": 89}, {"order": "spins opposed in all of the Fe–Mn pairs at 2.64 Å, all of the Mn–Mn pairs at 2.71 Å, none of the Fe–Mn pairs at 3.73 Å, none at 3.78 Å and all of the Mn–Mn pairs at 4.57 Å", "energy_meV_per_magnetic_atom": 192}, {"order": "Fe opposed to Mn (spins opposed in all of the Fe–Mn pairs at 2.64 Å, none of the Mn–Mn pairs at 2.71 Å, all of the Fe–Mn pairs at 3.73 Å, all at 3.78 Å and none of the Mn–Mn pairs at 4.57 Å)", "energy_meV_per_magnetic_atom": 227}]}, "measured": ["Measured on MnAl2Fe (alloy, Pm-3m): saturation moment per atom 0.44 μB (2 K, SQUID).", "Measured on MnAl2Fe (alloy, Pm-3m): saturation moment per atom 0.4725 μB (5 K, vibrating sample magnetometry)."], "ground_state": {"method": "r²SCAN", "program": "dft", "energy_above_hull_meV_per_atom": 33}, "notes_on_the_results": {"notes": ["By their coarse meshes of k-points, the list's energies can be several meV off.", "The crystal lies 33 meV per atom above another structure of this formula, one from our own calculations in space group I4/mmm.", "Spins are parallel out to 2.72 Å, and opposed in all of the Fe–Mn pairs at 3.70 Å and in none at 3.80 Å. The spins form (001) layers 1.5 to 3.0 Å apart, two up and two down.", "This is the lowest state found from 12 collinear starts. The list's distances and energies, per Mn or Fe atom, are from rougher runs with fewer k-points, on the structure relaxed from parallel spins. With the two compared states relaxed and with the full k-points, this state lies 46 meV per Mn or Fe atom below parallel spins. The list leaves out further states, from +97 up."]}}